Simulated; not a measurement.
{"formula": "V2RhC", "space_group": "R3m", "property": "electric field gradients and quadrupole couplings", "method": {"name": "r²SCAN", "program": "dft", "known_error": "In our tests on 74 crystals, 83 quadrupole couplings of various elements lay typically 10% from the measured ones, and within 25% four times in five, though small ones can be far off."}, "notes": ["The gradients are for atoms at rest. Vzz is the tensor's principal value of largest size. A coupling is the size of eQVzz/h, for the isotope's tabulated quadrupole moment Q (Stone, IAEA, INDC(NDS)-0833, 2021). A site's number counts its element's sites in the structure's order."], "caution": "Some of these results are doubtful; see the notes after them.", "values": {"sites": {"V1": {"Vzz_1e21_V_per_m2": -0.09, "asymmetry": 0.0, "Vzz_axis": "along c", "isotope": "51V", "quadrupole_coupling_size_MHz": 0.111, "highest_NQR_line_MHz": 0.024}, "V2": {"Vzz_1e21_V_per_m2": 0.28, "asymmetry": 0.0, "Vzz_axis": "along c", "isotope": "51V", "quadrupole_coupling_size_MHz": 0.349, "highest_NQR_line_MHz": 0.075}, "Rh": {"Vzz_1e21_V_per_m2": -0.48, "asymmetry": 0.0}, "C": {"Vzz_1e21_V_per_m2": 0.26, "asymmetry": 0.0}}}, "structure": {"cell": {"a": 2.853, "c": 19.343}, "sites": [["V", "3a", 0, 0, 0], ["V", "3a", 0, 0, 0.2164], ["Rh", "3a", 0, 0, 0.44], ["C", "3a", 0, 0, 0.6081]], "relaxed_in": "r²SCAN", "starting_structure": "a calculated one from the Alexandria database"}, "ground_state": {"method": "r²SCAN", "program": "dft", "energy_above_hull_meV_per_atom": 28, "magnetic_order": "none"}, "notes_on_the_results": {"notes": ["By Löwdin's projections, V1's d orbitals hold 3.84 electrons, and dxy + dx²−y² − (dxz + dyz)/2 − dz² is +0.07, with z along the axis of Vzz; V2's d orbitals hold 3.87 electrons, and dxy + dx²−y² − (dxz + dyz)/2 − dz² is +0.06, with z along the axis of Vzz. These counts move charge from anions to cations, so they compare only between sites with like neighbours, and to about 0.03 electron. A positive imbalance makes Vzz more positive, but uneven p orbitals, which aren't counted, often outweigh it.", "At Rh and C, a coarser mesh of k-points may change the gradient by up to a quarter, or by 0.04 × 10²¹ V/m² where it is small."]}, "run_times": {"this_property": ["r²SCAN single point with electric field gradients, 2 runs (4 atoms): 16 s (10,800 k-points) and 35 s (25,600 k-points) on 16 vCPUs (Intel Xeon).", "r²SCAN single point (4 atoms, 6,125 k-points): 43 s on 4 vCPUs (Intel Xeon).", "Together these used 16 vCPU-minutes."]}}